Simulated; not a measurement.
{"formula": "CuVO3", "space_group": "R-3", "property": "Seebeck coefficient against doping and temperature", "of": {"carriers": "holes"}, "method": {"name": "Boltzmann equation at a constant relaxation time, on r²SCAN's bands with spin–orbit coupling", "program": "The DFT code and BoltzTraP2 26.3.1", "known_error": "In our tests on 18 doped crystals with gaps under 1 eV in r²SCAN, it missed 76 measured coefficients by 24 μV/K in the median, and nine in ten by under 100."}, "notes": ["BoltzTraP2 interpolated the bands from 296 k-points that symmetry leaves distinct, and misses further points near the edges by about 1 meV.", "Each mass is that of one parabolic band with as many holes and the same conductivity or Seebeck coefficient. Those are of the holes alone, and count the undoped crystal's own among them.", "The values without an axis are for grains of all orientations side by side.", "While one sign of carrier conducts, the coefficient depends on how the relaxation time changes with energy, and not on its length. The second set of values has scattering in proportion to the density of states, which in doped crystals missed measurements by more, nearly always falling short, and sometimes had the wrong sign.", "Doping only moves the Fermi level in the static crystal's bands, which is crude at 10²¹ per cm³. Phonon drag and polarons are left out, and whether the crystal can be so doped or so heated isn't calculated.", "The remaining notes are on the crystal's structure and ground state.", "r²SCAN puts Cu's and Ag's filled d levels too high, so such a compound's gap is typically 0.8 to 1.5 eV too narrow, and can close."], "caution": "Some of these results are doubtful; see the notes after them.", "values": {"net_doping_per_cm3": [1e+18, 1e+19, 1e+20, 1e+21], "seebeck_coefficient_microvolt_per_K": {"300 K": [825, 627, 429, 234], "600 K": [-64, 477, 477, 281], "900 K": [-103, -70, 214, 300]}, "seebeck_coefficient_with_scattering_by_density_of_states_microvolt_per_K": {"300 K": [747, 549, 352, 174], "600 K": [-279, 314, 449, 260], "900 K": [-215, -190, 90, 291]}, "seebeck_coefficient_by_axis_microvolt_per_K": {"a": {"300 K": [824, 626, 428, 234], "600 K": [-127, 447, 478, 282], "900 K": [-138, -107, 185, 302]}, "c": {"300 K": [826, 628, 430, 235], "600 K": [162, 556, 474, 277], "900 K": [27, 62, 299, 296]}}, "conductivity_over_relaxation_time_1e18_per_ohm_m_s": {"300 K": [0.006, 0.06, 0.6, 5.8], "600 K": [0.035, 0.053, 0.42, 4.0], "900 K": [0.48, 0.47, 0.54, 3.1]}, "conductivity_over_relaxation_time_by_axis_1e18_per_ohm_m_s": {"a": {"300 K": [0.0064, 0.063, 0.63, 6.1], "600 K": [0.041, 0.057, 0.44, 4.3], "900 K": [0.57, 0.55, 0.6, 3.4]}, "c": {"300 K": [0.0054, 0.054, 0.53, 5.1], "600 K": [0.023, 0.044, 0.37, 3.6], "900 K": [0.31, 0.31, 0.42, 2.7]}}, "undoped_seebeck_coefficient_microvolt_per_K": {"600 K": -160, "900 K": -106}, "undoped_seebeck_coefficient_with_scattering_by_density_of_states_microvolt_per_K": {"600 K": -348, "900 K": -218}, "undoped_seebeck_coefficient_by_axis_microvolt_per_K": {"a": {"600 K": -220, "900 K": -142}, "c": {"600 K": 64, "900 K": 23}}, "undoped_conductivity_over_relaxation_time_1e18_per_ohm_m_s": {"600 K": 0.036, "900 K": 0.48}, "undoped_conductivity_over_relaxation_time_by_axis_1e18_per_ohm_m_s": {"a": {"600 K": 0.043, "900 K": 0.57}, "c": {"600 K": 0.023, "900 K": 0.31}}, "undoped_carriers_of_each_sign_per_cm3": {"600 K": 3.3e+18, "900 K": 5.8e+19}, "fermi_level_below_the_valence_band_top_eV": {"300 K": [-0.18, -0.12, -0.06, 0.0], "600 K": [-0.36, -0.3, -0.19, -0.06], "900 K": [-0.37, -0.36, -0.31, -0.14]}, "conductivity_mass_in_electron_masses": {"300 K": [4.7, 4.7, 4.7, 4.9], "600 K": [6.8, 6.8, 6.8, 7.0], "900 K": [8.8, 8.8, 8.8, 9.0]}, "seebeck_mass_in_electron_masses": {"300 K": [13, 13, 13, 13], "600 K": [9.7, 9.7, 9.7, 9.4], "900 K": [7.9, 7.9, 7.9, 7.7]}, "highest_power_factor_over_relaxation_time_1e10_W_per_m_K2_s": {"300 K": 32, "600 K": 32, "900 K": 28}, "doping_at_that_power_factor_per_cm3": {"300 K": 1e+21, "600 K": 1e+21, "900 K": 1e+21}, "seebeck_coefficient_at_that_power_factor_microvolt_per_K": {"300 K": 234, "600 K": 281, "900 K": 300}, "gap_of_these_bands_eV": 0.7}, "structure": {"cell": {"a": 4.929, "c": 14.057}, "sites": [["Cu", "6c", 0, 0, 0.1415], ["V", "6c", 0, 0, 0.3552], ["O", "18f", 0.0078, 0.37, 0.9237]], "relaxed_in": "r²SCAN", "starting_structure": "a calculated one from the Materials Project"}, "ground_state": {"method": "r²SCAN", "program": "dft", "energy_above_hull_meV_per_atom": 0, "magnetic_order": "none"}, "notes_on_the_results": {"notes": ["The undoped crystal's own electrons and holes change the coefficient by 10 μV/K or more up to 10¹⁹ per cm³ at 600 K and up to 10²⁰ at 900 K, and the second set's often at heavier doping and lower temperature too. Those values, of which some even have their sign reversed, hang on the gap, and on giving electrons and holes the same relaxation time. r²SCAN usually makes a gap too narrow. HSE06 gives these bands a gap of 1.43 eV.", "The bands have a gap of 0.70 eV, against a gap of 0.71 eV without spin–orbit coupling.", "Within 0.3 eV of their top, the valence bands have maxima at Γ (one valley), at a point near k = (0, 0, 0.56) (2 valleys, 0.02 eV lower) and at a point near k = (0.41, −0.04, 1.39) (6 valleys, 0.03 eV lower). Here k is in the reciprocal axes of the conventional cell. Valleys with a barrier of under 15 meV between them count as one.", "The undoped values hang on the gap, and the coefficient above all on the assumption that electrons and holes have the same relaxation time. At 300 K the gap is too wide for the sums to give them.", "The highest power factor is sought among the dopings of 10¹⁷ to 10²¹ per cm³ that give the coefficient the carriers' own sign, and leave the Fermi level within 0.5 eV of the gap. At 300, 600 and 900 K it is still rising at one of those limits."]}, "run_times": {"this_property": ["r²SCAN+SOC single point with band energies, 2 runs (10 atoms, 200 k-points): 18 s (bands at 74 k-points) and 52 s (bands at 262 k-points) on 16 vCPUs (AMD EPYC).", "BoltzTraP2, band interpolation and Boltzmann transport (10 atoms, 14 bands, 296 irreducible k-points): 10 s on 4 vCPUs (AMD EPYC).", "BoltzTraP2, band interpolation and search for valleys (10 atoms, 14 bands, 296 irreducible k-points): 3 s on 4 vCPUs (AMD EPYC).", "Together these used 20 vCPU-minutes."]}}